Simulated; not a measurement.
{"series": "Ions by the loss of O from MO2Cl, in the gas", "what_changes": "the central atom, M", "about": "These values are gathered from the members' own records, and the series may have further members that aren't given here. A pair of members is compared in the methods that have both. The methods disagree on it if two put it in opposite orders, each by more than any stated margin, and it's otherwise too close to tell if one is within that margin. Signs are counted likewise. A percentage is null where the mean size is within the margin. Agreement between methods doesn't show that they're right.", "quantities": [{"quantity": "the threshold at 0 K of dissociative attachment, with the electron on what is lost, in eV", "methods_and_checks": ["A threshold is the least energy that an electron has to bring for the parts at rest, with no barrier or resonance calculated, and a negative one means that the step gives out energy. Single points in PySCF, in a triple-zeta basis with diffuse functions (quadruple zeta for CCSD(T)), on ωB97X-D3(BJ) structures, with a shared spin–orbit shift and, unless the value is vertical, zero-point energy. A member may never have been made. Each ion has the lowest form that any start reached. Other isomers weren't searched for, and may lie lower. Thresholds of attachment aren't checked against measurements."], "members": [{"member": "e⁻ + VO2Cl → VOCl + O⁻", "note": "ωB97M-V is 0.95 eV from CCSD(T) for this value, so the main value is unsure. CCSD(T) is unsure, since its triples move it by 1.28 eV for this value.", "ωB97M-V": 3.47, "PBE0-D3(BJ)": 3.68, "r²SCAN-D4": 4.52, "B2GP-PLYP-D3(BJ)": 4.76, "CCSD(T)": 4.42}, {"member": "e⁻ + NbO2Cl → NbOCl + O⁻", "note": "ωB97M-V is 0.36 eV from CCSD(T) for this value, so the main value is unsure.", "ωB97M-V": 5.13, "PBE0-D3(BJ)": 5.15, "r²SCAN-D4": 5.34, "B2GP-PLYP-D3(BJ)": 5.54, "CCSD(T)": 5.49}, {"member": "e⁻ + TaO2Cl → TaOCl + O⁻", "note": "The methods disagree on the spin of TaOCl: the triplet is lower in PBE0-D3(BJ), by up to 0.03 eV. The relaxed TaOCl is taken as the singlet in every method. In ωB97M-V, TaOCl is a mixture of spins (⟨S²⟩ is 0.64, against 0.00 for a pure singlet), and no energy is corrected for that. Its own record has more doubts.", "ωB97M-V": 5.39, "PBE0-D3(BJ)": 5.48, "r²SCAN-D4": 5.6, "B2GP-PLYP-D3(BJ)": 5.74, "CCSD(T)": 5.61}, {"member": "e⁻ + CrO2Cl → CrOCl + O⁻", "note": "ωB97M-V is 0.68 eV from CCSD(T) for this value, so the main value is unsure. CCSD(T) is unsure, since its triples move it by 1.10 eV for this value. Its own record has more doubts.", "ωB97M-V": 2.7, "PBE0-D3(BJ)": 2.84, "r²SCAN-D4": 3.63, "B2GP-PLYP-D3(BJ)": 2.31, "CCSD(T)": 3.38}, {"member": "e⁻ + MoO2Cl → MoOCl + O⁻", "note": "ωB97M-V is 0.35 eV from CCSD(T) for this value, so the main value is unsure. CCSD(T) is unsure, since its triples move it by 0.61 eV for this value.", "ωB97M-V": 4.58, "PBE0-D3(BJ)": 4.65, "r²SCAN-D4": 4.98, "B2GP-PLYP-D3(BJ)": 5.11, "CCSD(T)": 4.93}, {"member": "e⁻ + WO2Cl → WOCl + O⁻", "ωB97M-V": 5.52, "PBE0-D3(BJ)": 5.56, "r²SCAN-D4": 5.84, "B2GP-PLYP-D3(BJ)": 5.93, "CCSD(T)": 5.72}, {"member": "e⁻ + MnO2Cl → MnOCl + O⁻", "note": "The methods disagree on the spin of MnO2Cl: the singlet is lower in B2GP-PLYP-D3(BJ), by up to 0.93 eV. The relaxed MnO2Cl is taken as the triplet in every method. ωB97M-V is 1.12 eV from CCSD(T) for this value, so the main value is unsure. Its own record has more doubts.", "ωB97M-V": 1.64, "PBE0-D3(BJ)": 1.92, "r²SCAN-D4": 3.2, "B2GP-PLYP-D3(BJ)": 2.61, "CCSD(T)": 2.76}, {"member": "e⁻ + ReO2Cl → ReOCl + O⁻", "ωB97M-V": 5.12, "PBE0-D3(BJ)": 5.25, "r²SCAN-D4": 5.52, "B2GP-PLYP-D3(BJ)": 5.65, "CCSD(T)": 5.45}, {"member": "e⁻ + OsO2Cl → OsOCl + O⁻", "note": "The spin–orbit shift, which is only rough for a transition metal's ions, is 0.31 eV for this value.", "ωB97M-V": 4.27, "PBE0-D3(BJ)": 4.53, "r²SCAN-D4": 4.88, "B2GP-PLYP-D3(BJ)": 4.79, "CCSD(T)": 4.55}, {"member": "e⁻ + IrO2Cl → IrOCl + O⁻", "note": "ωB97M-V is 0.35 eV from CCSD(T) for this value, so the main value is unsure. In the reference determinant of CCSD(T), IrOCl is a mixture of spins (⟨S²⟩ is 0.26, against 0.00 for a pure singlet), which makes CCSD(T) less sure.", "ωB97M-V": 3.09, "PBE0-D3(BJ)": 3.4, "r²SCAN-D4": 3.74, "B2GP-PLYP-D3(BJ)": 3.68, "CCSD(T)": 3.44}, {"member": "e⁻ + ClNO2 → ClNO + O⁻", "ωB97M-V": 1.55, "PBE0-D3(BJ)": 1.83, "r²SCAN-D4": 1.8, "B2GP-PLYP-D3(BJ)": 1.59, "CCSD(T)": 1.5}, {"member": "e⁻ + PO2Cl → POCl + O⁻", "ωB97M-V": 3.31, "PBE0-D3(BJ)": 3.46, "r²SCAN-D4": 3.54, "B2GP-PLYP-D3(BJ)": 3.43, "CCSD(T)": 3.45}, {"member": "e⁻ + AsO2Cl → AsOCl + O⁻", "ωB97M-V": 1.19, "PBE0-D3(BJ)": 1.38, "r²SCAN-D4": 1.46, "B2GP-PLYP-D3(BJ)": 1.38, "CCSD(T)": 1.5}, {"member": "e⁻ + SbO2Cl → SbOCl + O⁻", "ωB97M-V": 0.57, "PBE0-D3(BJ)": 0.73, "r²SCAN-D4": 0.85, "B2GP-PLYP-D3(BJ)": 0.77, "CCSD(T)": 0.9}, {"member": "e⁻ + SO2Cl → SOCl + O⁻", "ωB97M-V": 2.1, "PBE0-D3(BJ)": 2.26, "r²SCAN-D4": 2.35, "B2GP-PLYP-D3(BJ)": 2.17, "CCSD(T)": 2.2}, {"member": "e⁻ + SeO2Cl → SeOCl + O⁻", "ωB97M-V": 0.82, "PBE0-D3(BJ)": 1.02, "r²SCAN-D4": 1.16, "B2GP-PLYP-D3(BJ)": 0.99, "CCSD(T)": 1.05}, {"member": "e⁻ + TeO2Cl → TeOCl + O⁻", "ωB97M-V": 0.82, "PBE0-D3(BJ)": 0.94, "r²SCAN-D4": 1.05, "B2GP-PLYP-D3(BJ)": 0.85, "CCSD(T)": 0.96}], "agreement": {"margin": 0.05, "all methods": {"on_each_member's_sign": {"agree": 17, "disagree": 0}, "on_each_pair's_order": {"agree": 128, "disagree": 4, "too_close_to_tell": 4}}, "PBE0-D3(BJ) against ωB97M-V": {"on_each_member's_sign": {"agree": 17, "disagree": 0}, "on_each_pair's_order": {"agree": 134, "disagree": 0, "too_close_to_tell": 2}, "mean_difference": 0.165, "mean_absolute_difference_as_percent_of_the_mean_size": 5.5, "mean_absolute_difference_in_changes_between_members_as_percent_of_their_mean_size": 4.8}, "r²SCAN-D4 against ωB97M-V": {"on_each_member's_sign": {"agree": 17, "disagree": 0}, "on_each_pair's_order": {"agree": 131, "disagree": 3, "too_close_to_tell": 2}, "mean_difference": 0.482, "mean_absolute_difference_as_percent_of_the_mean_size": 16.0, "mean_absolute_difference_in_changes_between_members_as_percent_of_their_mean_size": 17.9}, "B2GP-PLYP-D3(BJ) against ωB97M-V": {"on_each_member's_sign": {"agree": 17, "disagree": 0}, "on_each_pair's_order": {"agree": 130, "disagree": 3, "too_close_to_tell": 3}, "mean_difference": 0.355, "mean_absolute_difference_as_percent_of_the_mean_size": 13.3, "mean_absolute_difference_in_changes_between_members_as_percent_of_their_mean_size": 20.6}, "CCSD(T) against ωB97M-V": {"on_each_member's_sign": {"agree": 17, "disagree": 0}, "on_each_pair's_order": {"agree": 131, "disagree": 1, "too_close_to_tell": 4}, "mean_difference": 0.355, "mean_absolute_difference_as_percent_of_the_mean_size": 12.0, "mean_absolute_difference_in_changes_between_members_as_percent_of_their_mean_size": 14.9}}}, {"quantity": "the threshold at 0 K of dissociative ionisation, in eV", "methods_and_checks": ["A threshold is the least energy that an electron has to bring for the parts at rest, with no barrier or resonance calculated, and a negative one means that the step gives out energy. Single points in PySCF, in a triple-zeta basis with diffuse functions (quadruple zeta for CCSD(T)), on ωB97X-D3(BJ) structures, with a shared spin–orbit shift and, unless the value is vertical, zero-point energy. A member may never have been made. Each ion has the lowest form that any start reached. Other isomers weren't searched for, and may lie lower. The check that follows covers only the members that are marked as within it. On 16 measured thresholds of dissociative ionisation (of halomethanes, three hydrides and three carbonyls), ωB97M-V is off by a mean of 0.25 eV (2.1%), which passes the limit of 3% that was set beforehand, as do its trends."], "members": [{"member": "e⁻ + VO2Cl → VOCl⁺ + O + 2 e⁻", "note": "ωB97M-V is 0.62 eV from CCSD(T) for this value, so the main value is unsure. CCSD(T) is unsure, since its triples move it by 1.04 eV for this value. Its own record has more doubts.", "ωB97M-V": 13.85, "PBE0-D3(BJ)": 13.88, "r²SCAN-D4": 14.43, "B2GP-PLYP-D3(BJ)": 14.69, "CCSD(T)": 14.47}, {"member": "e⁻ + NbO2Cl → NbOCl⁺ + O + 2 e⁻", "ωB97M-V": 14.49, "PBE0-D3(BJ)": 14.44, "r²SCAN-D4": 14.72, "B2GP-PLYP-D3(BJ)": 14.7, "CCSD(T)": 14.71}, {"member": "e⁻ + TaO2Cl → TaOCl⁺ + O + 2 e⁻", "ωB97M-V": 14.82, "PBE0-D3(BJ)": 14.71, "r²SCAN-D4": 14.95, "B2GP-PLYP-D3(BJ)": 14.91, "CCSD(T)": 14.89}, {"member": "e⁻ + CrO2Cl → CrOCl⁺ + O + 2 e⁻", "note": "The methods disagree on the spin of CrOCl⁺: the singlet is lower in B2GP-PLYP-D3(BJ), by up to 0.48 eV. The relaxed CrOCl⁺ is taken as the triplet in every method. ωB97M-V is 0.47 eV from CCSD(T) for this value, so the main value is unsure. Its own record has more doubts.", "ωB97M-V": 13.46, "PBE0-D3(BJ)": 13.48, "r²SCAN-D4": 14.28, "B2GP-PLYP-D3(BJ)": 12.83, "CCSD(T)": 13.93}, {"member": "e⁻ + MoO2Cl → MoOCl⁺ + O + 2 e⁻", "note": "ωB97M-V is 0.36 eV from CCSD(T) for this value, so the main value is unsure. CCSD(T) is unsure, since its triples move it by 0.65 eV for this value.", "ωB97M-V": 14.31, "PBE0-D3(BJ)": 14.35, "r²SCAN-D4": 14.83, "B2GP-PLYP-D3(BJ)": 14.7, "CCSD(T)": 14.67}, {"member": "e⁻ + WO2Cl → WOCl⁺ + O + 2 e⁻", "ωB97M-V": 15.52, "PBE0-D3(BJ)": 15.46, "r²SCAN-D4": 15.8, "B2GP-PLYP-D3(BJ)": 15.7, "CCSD(T)": 15.64}, {"member": "e⁻ + MnO2Cl → MnOCl⁺ (rearranged) + O + 2 e⁻", "note": "MnOCl⁺ has 1 new O–Cl contact at a bonding distance (1.70 Å). So this value isn't comparable with an intact ion's. The methods disagree on the spin of MnO2Cl: the singlet is lower in B2GP-PLYP-D3(BJ), by up to 0.93 eV. The relaxed MnO2Cl is taken as the triplet in every method. The methods disagree on the spin of MnOCl⁺: the quartet is lower in r²SCAN-D4, by up to 0.55 eV. The relaxed MnOCl⁺ is taken as the sextet in every method. Its own record has more doubts.", "ωB97M-V": 13.0, "PBE0-D3(BJ)": 13.25, "r²SCAN-D4": 14.85, "B2GP-PLYP-D3(BJ)": 13.87, "CCSD(T)": 14.13}, {"member": "e⁻ + ReO2Cl → ReOCl⁺ + O + 2 e⁻", "note": "CCSD(T) is unsure, since its triples move it by 0.67 eV for this value.", "ωB97M-V": 15.69, "PBE0-D3(BJ)": 15.51, "r²SCAN-D4": 15.85, "B2GP-PLYP-D3(BJ)": 16.08, "CCSD(T)": 15.8}, {"member": "e⁻ + OsO2Cl → OsOCl⁺ + O + 2 e⁻", "note": "The methods disagree on the spin of OsOCl⁺: the singlet is lower in B2GP-PLYP-D3(BJ), by up to 0.04 eV. The relaxed OsOCl⁺ is taken as the triplet in every method. CCSD(T) is unsure, since its triples move it by 0.64 eV for this value.", "ωB97M-V": 15.15, "PBE0-D3(BJ)": 15.18, "r²SCAN-D4": 15.52, "B2GP-PLYP-D3(BJ)": 15.55, "CCSD(T)": 15.33}, {"member": "e⁻ + IrO2Cl → IrOCl⁺ + O + 2 e⁻", "note": "ωB97M-V is 0.36 eV from CCSD(T) for this value, so the main value is unsure. CCSD(T) is unsure, since its triples move it by 0.69 eV for this value. Its own record has more doubts.", "ωB97M-V": 14.63, "PBE0-D3(BJ)": 14.74, "r²SCAN-D4": 15.18, "B2GP-PLYP-D3(BJ)": 15.25, "CCSD(T)": 14.99}, {"member": "e⁻ + ClNO2 → ClNO⁺ (as loosely held pieces) + O + 2 e⁻", "note": "ClNO⁺ has 1 stretched or broken N–Cl bond (2.63 Å). Without the long bond, its pieces are NO (Hirshfeld charge +0.81) and Cl (Hirshfeld charge +0.19). So this value isn't comparable with an intact ion's.", "ωB97M-V": 13.55, "PBE0-D3(BJ)": 13.9, "r²SCAN-D4": 14.11, "B2GP-PLYP-D3(BJ)": 13.43, "CCSD(T)": 13.37}, {"member": "e⁻ + PO2Cl → POCl⁺ + O + 2 e⁻", "ωB97M-V": 15.82, "PBE0-D3(BJ)": 15.72, "r²SCAN-D4": 15.8, "B2GP-PLYP-D3(BJ)": 15.78, "CCSD(T)": 15.87}, {"member": "e⁻ + AsO2Cl → AsOCl⁺ + O + 2 e⁻", "note": "ωB97M-V is 0.44 eV from CCSD(T) for this value, so the main value is unsure.", "ωB97M-V": 13.32, "PBE0-D3(BJ)": 13.34, "r²SCAN-D4": 13.56, "B2GP-PLYP-D3(BJ)": 13.64, "CCSD(T)": 13.76}, {"member": "e⁻ + SbO2Cl → SbOCl⁺ + O + 2 e⁻", "note": "ωB97M-V is 0.47 eV from CCSD(T) for this value, so the main value is unsure.", "ωB97M-V": 11.93, "PBE0-D3(BJ)": 11.92, "r²SCAN-D4": 12.22, "B2GP-PLYP-D3(BJ)": 12.27, "CCSD(T)": 12.4}, {"member": "e⁻ + SO2Cl → SOCl⁺ + O + 2 e⁻", "ωB97M-V": 13.06, "PBE0-D3(BJ)": 13.28, "r²SCAN-D4": 13.45, "B2GP-PLYP-D3(BJ)": 13.05, "CCSD(T)": 13.05}, {"member": "e⁻ + SeO2Cl → SeOCl⁺ + O + 2 e⁻", "ωB97M-V": 11.85, "PBE0-D3(BJ)": 12.02, "r²SCAN-D4": 12.22, "B2GP-PLYP-D3(BJ)": 11.78, "CCSD(T)": 11.85}, {"member": "e⁻ + TeO2Cl → TeOCl⁺ + O + 2 e⁻", "ωB97M-V": 11.5, "PBE0-D3(BJ)": 11.55, "r²SCAN-D4": 11.72, "B2GP-PLYP-D3(BJ)": 11.21, "CCSD(T)": 11.36}], "agreement": {"margin": 0.05, "all methods": {"on_each_member's_sign": {"agree": 17, "disagree": 0}, "on_each_pair's_order": {"agree": 116, "disagree": 14, "too_close_to_tell": 6}}, "PBE0-D3(BJ) against ωB97M-V": {"on_each_member's_sign": {"agree": 17, "disagree": 0}, "on_each_pair's_order": {"agree": 131, "disagree": 1, "too_close_to_tell": 4}, "mean_difference": 0.0459, "mean_absolute_difference_as_percent_of_the_mean_size": 0.8, "mean_absolute_difference_in_changes_between_members_as_percent_of_their_mean_size": 10.0}, "r²SCAN-D4 against ωB97M-V": {"on_each_member's_sign": {"agree": 17, "disagree": 0}, "on_each_pair's_order": {"agree": 122, "disagree": 9, "too_close_to_tell": 5}, "mean_difference": 0.444, "mean_absolute_difference_as_percent_of_the_mean_size": 3.2, "mean_absolute_difference_in_changes_between_members_as_percent_of_their_mean_size": 24.6}, "B2GP-PLYP-D3(BJ) against ωB97M-V": {"on_each_member's_sign": {"agree": 17, "disagree": 0}, "on_each_pair's_order": {"agree": 124, "disagree": 9, "too_close_to_tell": 3}, "mean_difference": 0.205, "mean_absolute_difference_as_percent_of_the_mean_size": 2.5, "mean_absolute_difference_in_changes_between_members_as_percent_of_their_mean_size": 28.1}, "CCSD(T) against ωB97M-V": {"on_each_member's_sign": {"agree": 17, "disagree": 0}, "on_each_pair's_order": {"agree": 128, "disagree": 7, "too_close_to_tell": 1}, "mean_difference": 0.251, "mean_absolute_difference_as_percent_of_the_mean_size": 2.1, "mean_absolute_difference_in_changes_between_members_as_percent_of_their_mean_size": 22.4}}}, {"quantity": "the threshold at 0 K of dissociative attachment, with the electron on what remains, in eV", "methods_and_checks": ["A threshold is the least energy that an electron has to bring for the parts at rest, with no barrier or resonance calculated, and a negative one means that the step gives out energy. Single points in PySCF, in a triple-zeta basis with diffuse functions (quadruple zeta for CCSD(T)), on ωB97X-D3(BJ) structures, with a shared spin–orbit shift and, unless the value is vertical, zero-point energy. A member may never have been made. Each ion has the lowest form that any start reached. Other isomers weren't searched for, and may lie lower. Thresholds of attachment aren't checked against measurements."], "members": [{"member": "e⁻ + VO2Cl → VOCl⁻ + O", "note": "ωB97M-V is 0.82 eV from CCSD(T) for this value, so the main value is unsure. CCSD(T) is unsure, since its triples move it by 1.51 eV for this value.", "ωB97M-V": 3.24, "PBE0-D3(BJ)": 3.22, "r²SCAN-D4": 4.04, "B2GP-PLYP-D3(BJ)": 4.49, "CCSD(T)": 4.06}, {"member": "e⁻ + NbO2Cl → NbOCl⁻ + O", "note": "CCSD(T) is unsure, since its triples move it by 0.67 eV for this value.", "ωB97M-V": 4.97, "PBE0-D3(BJ)": 4.84, "r²SCAN-D4": 5.18, "B2GP-PLYP-D3(BJ)": 5.33, "CCSD(T)": 5.17}, {"member": "e⁻ + TaO2Cl → TaOCl⁻ + O", "ωB97M-V": 4.96, "PBE0-D3(BJ)": 5.05, "r²SCAN-D4": 5.3, "B2GP-PLYP-D3(BJ)": 5.26, "CCSD(T)": 5.05}, {"member": "e⁻ + CrO2Cl → CrOCl⁻ + O", "note": "ωB97M-V is 0.75 eV from CCSD(T) for this value, so the main value is unsure. CCSD(T) is unsure, since its triples move it by 1.46 eV for this value. Its own record has more doubts.", "ωB97M-V": 2.22, "PBE0-D3(BJ)": 2.28, "r²SCAN-D4": 3.28, "B2GP-PLYP-D3(BJ)": 1.51, "CCSD(T)": 2.98}, {"member": "e⁻ + MoO2Cl → MoOCl⁻ + O", "note": "The methods disagree on the spin of MoOCl⁻: the quintet is lower in PBE0-D3(BJ) and r²SCAN-D4, by up to 0.12 eV. The relaxed MoOCl⁻ is taken as the triplet in every method. CCSD(T) is unsure, since its triples move it by 0.63 eV for this value.", "ωB97M-V": 4.52, "PBE0-D3(BJ)": 4.73, "r²SCAN-D4": 5.2, "B2GP-PLYP-D3(BJ)": 5.04, "CCSD(T)": 4.82}, {"member": "e⁻ + WO2Cl → WOCl⁻ + O", "note": "The methods disagree on the spin of WOCl⁻: the singlet is lower in r²SCAN-D4, by up to 0.07 eV. The relaxed WOCl⁻ is taken as the triplet in every method.", "ωB97M-V": 5.02, "PBE0-D3(BJ)": 5.27, "r²SCAN-D4": 5.83, "B2GP-PLYP-D3(BJ)": 5.45, "CCSD(T)": 5.22}, {"member": "e⁻ + MnO2Cl → MnOCl⁻ + O", "note": "The methods disagree on the spin of MnO2Cl: the singlet is lower in B2GP-PLYP-D3(BJ), by up to 0.93 eV. The relaxed MnO2Cl is taken as the triplet in every method. ωB97M-V is 0.90 eV from CCSD(T) for this value, so the main value is unsure. Its own record has more doubts.", "ωB97M-V": 0.51, "PBE0-D3(BJ)": 0.71, "r²SCAN-D4": 1.98, "B2GP-PLYP-D3(BJ)": 1.17, "CCSD(T)": 1.41}, {"member": "e⁻ + ReO2Cl → ReOCl⁻ + O", "ωB97M-V": 4.46, "PBE0-D3(BJ)": 4.63, "r²SCAN-D4": 5.07, "B2GP-PLYP-D3(BJ)": 4.88, "CCSD(T)": 4.62}, {"member": "e⁻ + OsO2Cl → OsOCl⁻ + O", "note": "In ωB97M-V, OsOCl⁻ is a mixture of spins (⟨S²⟩ is 0.23, against 0.00 for a pure singlet), and no energy is corrected for that.", "ωB97M-V": 3.46, "PBE0-D3(BJ)": 3.7, "r²SCAN-D4": 4.13, "B2GP-PLYP-D3(BJ)": 3.97, "CCSD(T)": 3.53}, {"member": "e⁻ + IrO2Cl → IrOCl⁻ + O", "note": "ωB97M-V is 0.38 eV from CCSD(T) for this value, so the main value is unsure. CCSD(T) is unsure, since its triples move it by 0.84 eV for this value. Its own record has more doubts.", "ωB97M-V": 1.87, "PBE0-D3(BJ)": 2.11, "r²SCAN-D4": 2.63, "B2GP-PLYP-D3(BJ)": 2.64, "CCSD(T)": 2.24}, {"member": "e⁻ + ClNO2 → ClNO⁻ (as loosely held pieces) + O", "note": "ClNO⁻ has 1 stretched or broken N–Cl bond (2.88 Å). Without the long bond, its pieces are NO (Hirshfeld charge -0.14) and Cl (Hirshfeld charge -0.86). So this value isn't comparable with an intact ion's.", "ωB97M-V": 0.79, "PBE0-D3(BJ)": 1.09, "r²SCAN-D4": 1.27, "B2GP-PLYP-D3(BJ)": 0.75, "CCSD(T)": 0.74}, {"member": "e⁻ + PO2Cl → POCl⁻ + O", "ωB97M-V": 3.5, "PBE0-D3(BJ)": 3.38, "r²SCAN-D4": 3.55, "B2GP-PLYP-D3(BJ)": 3.47, "CCSD(T)": 3.54}, {"member": "e⁻ + AsO2Cl → AsOCl⁻ + O", "ωB97M-V": 0.95, "PBE0-D3(BJ)": 0.97, "r²SCAN-D4": 1.17, "B2GP-PLYP-D3(BJ)": 1.09, "CCSD(T)": 1.25}, {"member": "e⁻ + SbO2Cl → SbOCl⁻ + O", "note": "ωB97M-V is 0.35 eV from CCSD(T) for this value, so the main value is unsure.", "ωB97M-V": 0.07, "PBE0-D3(BJ)": 0.11, "r²SCAN-D4": 0.35, "B2GP-PLYP-D3(BJ)": 0.28, "CCSD(T)": 0.43}, {"member": "e⁻ + SO2Cl → SOCl⁻ + O", "note": "The singlet of SOCl⁻ lies too close to its triplet to be sure of its spin.", "ωB97M-V": 1.76, "PBE0-D3(BJ)": 1.89, "r²SCAN-D4": 2.05, "B2GP-PLYP-D3(BJ)": 1.65, "CCSD(T)": 1.73}, {"member": "e⁻ + SeO2Cl → SeOCl⁻ + O", "note": "The singlet of SeOCl⁻ lies too close to its triplet to be sure of its spin.", "ωB97M-V": 0.16, "PBE0-D3(BJ)": 0.34, "r²SCAN-D4": 0.57, "B2GP-PLYP-D3(BJ)": 0.17, "CCSD(T)": 0.34}, {"member": "e⁻ + TeO2Cl → TeOCl⁻ + O", "note": "The methods disagree on the spin of TeOCl⁻: the triplet is lower in r²SCAN-D4, by up to 0.05 eV. The relaxed TeOCl⁻ is taken as the singlet in every method.", "ωB97M-V": 0.06, "PBE0-D3(BJ)": 0.19, "r²SCAN-D4": 0.48, "B2GP-PLYP-D3(BJ)": 0.0, "CCSD(T)": 0.11}], "agreement": {"margin": 0.05, "all methods": {"on_each_member's_sign": {"agree": 16, "disagree": 0, "too_close_to_tell": 1}, "on_each_pair's_order": {"agree": 123, "disagree": 10, "too_close_to_tell": 3}}, "PBE0-D3(BJ) against ωB97M-V": {"on_each_member's_sign": {"agree": 17, "disagree": 0}, "on_each_pair's_order": {"agree": 131, "disagree": 1, "too_close_to_tell": 4}, "mean_difference": 0.117, "mean_absolute_difference_as_percent_of_the_mean_size": 6.0, "mean_absolute_difference_in_changes_between_members_as_percent_of_their_mean_size": 6.7}, "r²SCAN-D4 against ωB97M-V": {"on_each_member's_sign": {"agree": 17, "disagree": 0}, "on_each_pair's_order": {"agree": 127, "disagree": 4, "too_close_to_tell": 5}, "mean_difference": 0.562, "mean_absolute_difference_as_percent_of_the_mean_size": 22.5, "mean_absolute_difference_in_changes_between_members_as_percent_of_their_mean_size": 18.0}, "B2GP-PLYP-D3(BJ) against ωB97M-V": {"on_each_member's_sign": {"agree": 16, "disagree": 0, "too_close_to_tell": 1}, "on_each_pair's_order": {"agree": 125, "disagree": 7, "too_close_to_tell": 4}, "mean_difference": 0.272, "mean_absolute_difference_as_percent_of_the_mean_size": 15.4, "mean_absolute_difference_in_changes_between_members_as_percent_of_their_mean_size": 22.1}, "CCSD(T) against ωB97M-V": {"on_each_member's_sign": {"agree": 17, "disagree": 0}, "on_each_pair's_order": {"agree": 127, "disagree": 5, "too_close_to_tell": 4}, "mean_difference": 0.278, "mean_absolute_difference_as_percent_of_the_mean_size": 11.5, "mean_absolute_difference_in_changes_between_members_as_percent_of_their_mean_size": 14.4}}}]}